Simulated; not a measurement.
{"formula": "KAc2AlO5", "space_group": "I4/mcm", "property": "spin–orbit splittings at the band edges", "method": {"name": "r²SCAN with spin–orbit coupling", "program": "dft", "known_error": "In our tests on 11 semiconductors with no atom heavier than tellurium, r²SCAN's split-off energies were typically 5% under the measured ones (in Carrier and Wei, arXiv:cond-mat/0403409), while its gaps are usually too narrow, and its spin splittings have had only one test against measurement (Sakano et al., arXiv:1205.3005)."}, "notes": ["The bands, and so the gap, were made self-consistent with spin–orbit coupling, with no atom moved.", "The crystal has an inversion, which with time reversal keeps every level twofold, so no band's spins are split.", "The remaining notes are on the crystal's structure and ground state.", "The gap in r²SCAN is typically 20 to 30% too narrow, by our tests.", "With spin–orbit coupling a gap in r²SCAN is usually too narrow, so it needn't be nearer the real one than the gap without."], "caution": "Some of these results are doubtful; see the notes after them.", "values": {"r²SCAN_gap_without_the_coupling_eV": 4.58, "r²SCAN_gap_with_the_coupling_eV": 4.46, "valence_top_at": "Γ", "conduction_bottom_at": "Γ", "valence_spin_splitting_meV": 0, "valence_spin_splitting_coefficient_α_eV_Å": 0, "conduction_spin_splitting_meV": 0, "conduction_spin_splitting_coefficient_α_eV_Å": 0}, "structure": {"cell": {"a": 7.22, "c": 11.052}, "sites": [["K", "4a", 0, 0, 0.25], ["Al", "4b", 0, 0.5, 0.25], ["Ac", "8h", 0.1851, 0.6851, 0], ["O", "4c", 0, 0, 0], ["O", "16l", 0.1293, 0.6293, 0.3567]], "relaxed_in": "r²SCAN", "starting_structure": "a calculated one from the Alexandria database"}, "ground_state": {"method": "r²SCAN", "program": "dft", "energy_above_hull_meV_per_atom": 43, "magnetic_order": "none"}, "notes_on_the_results": {"notes": ["Without the coupling, the valence edge at Γ has three levels within 333 meV. With it, the second pair of levels there lies 131 meV lower than the first, and the third 460 meV lower. The closest fit to one threefold level has a split-off energy of 244 meV. That doesn't count as a value, since levels so far apart may be unrelated, and fit by chance.", "Without the coupling, the conduction edge isn't a threefold level that lies clear of the other bands, so it gets no split-off energy."]}, "run_times": {"this_property": ["r²SCAN+SOC single point with band energies (18 atoms, 32 k-points, with a search for the band edges over many further k-points): 3.6 min on 16 vCPUs (Intel Xeon)."]}}